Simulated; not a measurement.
{"subject": "A step of wet etching: the Si–Si bond of SiH₂(OH)–SiH₃, attacked in water by H₂O₂ with HCl, as an oxidant, with 3 further water molecules", "context": "The cluster is a free molecule that stands for one site of silicon, with no lattice to hold it. The etchant is met in the SC-2 clean. Clusters and etchants are crossed systematically, so this needn't be a workable etch, and one step's rate isn't a film's etch rate.", "cluster_smiles": "O[SiH2:1][SiH3:2]", "etchant_smiles": "[OH:3][OH:4].Cl", "numbered_atoms": "1 is the centre, 2 leaves it, and 3 or an atom like it attacks, and parts from 4. Protons on N, O, S and halogens are free to move, so the names are of the starting forms.", "total_charge": 0, "method": {"search": "A learned potential (OrbMol-v2), with a correction for the solvent that we fitted to DFT, searched at random for the complexes, intermediates and saddles, with protons passing directly or by way of the other molecules. It kept only paths on which the named etchant breaks the named bond, though a water may bind the centre too, and which leave the cluster's other bonds whole. So an attack by another of the molecules, on another bond or on a capping group may be faster. Most of that search ran on a quicker network that we taught to copy the potential, which then refined the lowest. All structures are closed shells, so no path by way of radicals, or of the solid's own electrons and holes, was searched.", "structures_and_vibrations": "B3LYP-D4 in PySCF, in a C-PCM continuum of water with SMD's radii (but at least 2 Å for metals), then converged the lowest candidates, followed each saddle downhill to both its ends by relaxations in short steps, and gave the vibrations, by differences of its forces. Its basis is def2-SVP on H to F, and def2-TZVP on heavier atoms without the main groups' f functions, with diffuse functions on N, chalcogens and halogens. Every structure, vibration and energy here is from DFT or beyond. ", "energies": "Final energies are single points by PySCF, in the def2-TZVPD basis with density fitting, in SMD's continuum of water at 25 °C, with SMD18's radii for Br and I and at least 2 Å for each metal. Elements past Kr have def2's scalar-relativistic core potentials, and there is no other relativity, no spin–orbit coupling and no counterpoise correction. The second continuum is C-PCM, with 1.2 times the van der Waals radii (1.32 Å for H, and at least 2.4 Å for metals) and no surface tensions. The values in a vacuum are on the same structures. There most ions with two or more negative charges don't bind their last electrons, which only the basis holds in. CCSD(T) is a composite estimate of its basis limit in a vacuum, with ωB97M-V's solvation energy added: Hartree–Fock in quadruple zeta, MP2's correlation extrapolated from triple and quadruple zeta (both by PySCF), and Psi4's DLPNO-CCSD(T) less its local MP2 in triple zeta, with its normal cut-offs, but for a tight one on pairs and looser ones on triples. The bases are jun-cc-pV(n+d)Z for H, B to F and Al to Cl, cc-pwCVnZ for the d block, and aug-cc-pwCVnZ less its highest diffuse shell for the heavier p block, with core potentials from Cu on. The d block's outer cores and the heavier p block's d shells are correlated, and other cores are frozen. On 14 small reactions of ours, the local approximation was 0.014 eV (0.6% of their mean size) from canonical CCSD(T) on average, and at most 0.04 eV (3%), and bound every complex a little too weakly.", "charges_and_bond_orders": "Charges, Wiberg's bond orders (both in intrinsic atomic orbitals) and frontier levels are ωB97M-V's in SMD. Atoms are numbered by their lines in that point's own structure, and angles are in degrees.", "free_energies": "A free energy adds to each method's energy the zero-point and thermal terms of a rigid rotor and harmonic oscillator, with Grimme's free-rotor entropy for soft modes, at 1 mol/L. Each state is the lowest arrangement that was found for it, with no symmetry number or entropy of conformers, so values are for one bond. Changes of conformer and of hydrogen bonds, the moves of protons away from an intermediate's centre or within the reactants' and products' complexes, and a metal's uptake of water are all taken to be fast.", "barriers_and_rates": "The barrier is the largest rise in free energy along the path, from the separate reactants, their complex, or any intermediate that is reached before that rise's top. B3LYP-D4, with estimated thermal terms, judges which minima off the path are so reached. But where such a minimum seemed deep enough to raise the barrier, and its way in lay within about 30 kJ/mol of that top, ωB97M-V at 25 °C settles it for all methods. Every method's barrier is along the path that is lowest by ωB97M-V, which needn't be its own lowest. Rates are Eyring's, with no tunnelling or recrossing. The continuum is that of pure water at 25 °C at every temperature, which is a rough stand-in for a hot or concentrated bath, and its own entropy is counted in the energy. Bringing molecules together costs a gas's entropy here, so a barrier from the separate reactants probably grows too fast with temperature, by roughly 15 kJ/mol in 100 K, and these rates give no reliable activation energy."}, "known_errors": "These calculations missed their check against measurements, in every method. On 31 measured rates of molecules in water, ωB97M-V's barriers are 13 kJ/mol (17%) off on average, which is over a hundredfold in rate. It orders 49 of 53 clearly different pairs of molecules' rates rightly, but its differences are about as far off as the measured ones are large. Against 19 etch rates of Si, Ge and their compounds, each taken as one site's barrier, it's 27 kJ/mol (30%) off, and orders only 16 of 21 clear pairs rightly, so it doesn't predict selectivities. Its 22 activation energies are 30 kJ/mol (51%) too low on average. No molecule tested an oxidation, fluoride's attack on Si, or any bond of Si or Ge but Si–O, and nothing tested HfO₂, ZrO₂, a low-k film or any III–V compound but AlN. For Si–Si and Si–H bonds, ωB97M-V's barriers are 4 kJ/mol (5%) off on average against five etch rates of silicon, in baths with no oxidant. In our oxidations by peroxides, ωB97M-V is on average 14 kJ/mol (about 12% of the barrier) above CCSD(T) at 100 highest saddles whose O–O is over 1.7 Å, by up to 49, but on average level with it at 292 shorter ones. So a barrier with a long O–O is probably too high, and its choice between two mechanisms with unlike O–O lengths is unreliable. The products' complex is the lowest oxidised form that was found, which may lie further steps beyond the last saddle. In our own tests, three new searches in place of the one, with an earlier and less thorough way of following them up, moved 102 barriers by 4 kJ/mol (6%) on average, 13 of them by over 10, and by at most 26. Converging and vibrating the structures again in a triple-zeta basis on every atom moved 21 smaller cases' barriers by 1.2 kJ/mol (1.4%) on average, and by at most 4. The forces leave out the grid's response. Adding it, on a finer grid, moved 34 structures' free energies by 0.3 kJ/mol on average (0.4% of a typical barrier), and by at most 3.", "separate_reactants": {"about": "The zero of every level is the cluster alone at 1 mol/L, and the etchant together with its waters at 1 mol/L, each in the continuum. That leaves out the coming together of Cl⁻, H₃O⁺ and H₂O₂ from a dilute bath, whose free energy is +42 kJ/mol by ωB97M-V at 1 mol/L, from three waters round each.", "cluster": {"centre": "Si2", "centre's_charge": 0.87, "centre's_neighbours": [{"atoms": "Si2–Si3", "group": "SiH₃, which leaves", "length_ang": 2.346, "bond_order": 0.99, "charge": 0.37}, {"atoms": "Si2–O1", "group": "OH", "length_ang": 1.669, "bond_order": 0.75, "charge": -0.92, "hydrogen_bonds_accepted": 0, "angle_from_the_leaving_atom": 106}, {"atoms": "Si2–H5", "group": "H", "length_ang": 1.489, "bond_order": 0.91, "charge": -0.18, "angle_from_the_leaving_atom": 111}, {"atoms": "Si2–H6", "group": "H", "length_ang": 1.489, "bond_order": 0.9, "charge": -0.18, "angle_from_the_leaving_atom": 111}], "highest_filled_eV": -10.13, "lowest_empty_eV": 0.879}, "etchant_with_its_waters": {"molecules": "H₂O₂ + Cl⁻ + H₃O⁺ + 2 H₂O", "highest_filled_eV": -9.955}}, "mechanism": "oxidation in several steps", "lowest_path_found": [{"point": "the reactants' complex", "molecules": "Si₂H₆O + H₂O₂ + Cl⁻ + H₃O⁺ + 2 H₂O", "free_energy_at_25_C_kJ_per_mol": {"ωB97M-V": 19.9, "PBE0-D3(BJ)": 14.0, "r²SCAN-D4": 14.0, "LC-ωPBE-D3(BJ)": 20.1, "CCSD(T)": 19.7, "ωB97M-V in C-PCM": 20.1}, "energy_without_thermal_terms_by_ωB97M-V_kJ_per_mol": -36.4, "centre": "Si2", "centre's_charge": 0.86, "centre's_neighbours": [{"atoms": "Si2–Si3", "group": "SiH₃, which leaves", "length_ang": 2.352, "bond_order": 0.97, "charge": 0.34}, {"atoms": "Si2–O1", "group": "OH", "length_ang": 1.675, "bond_order": 0.72, "charge": -0.88, "hydrogen_bonds_accepted": 1, "angle_from_the_leaving_atom": 111}, {"atoms": "Si2–H11", "group": "H", "length_ang": 1.483, "bond_order": 0.94, "charge": -0.15, "angle_from_the_leaving_atom": 112}, {"atoms": "Si2–H12", "group": "H", "length_ang": 1.487, "bond_order": 0.91, "charge": -0.16, "angle_from_the_leaving_atom": 110}]}, {"point": "saddle 1", "what": "Between the two ends of its descents, Si2–O4 forms and H23 moves from O9 to O1.", "unstable_mode_per_cm": "460i", "that_mode_mostly_changes": ["O1–H23", "O9–H23"], "free_energy_at_25_C_kJ_per_mol": {"ωB97M-V": 36.5, "PBE0-D3(BJ)": 38.7, "r²SCAN-D4": 36.8, "LC-ωPBE-D3(BJ)": 34.9, "CCSD(T)": 40.2, "ωB97M-V in C-PCM": 31.7}, "energy_without_thermal_terms_by_ωB97M-V_kJ_per_mol": -1.0, "centre": "Si2", "centre's_charge": 0.81, "centre's_neighbours": [{"atoms": "Si2–Si3", "group": "SiH₃, which leaves", "length_ang": 2.353, "bond_order": 0.98, "charge": 0.35}, {"atoms": "Si2–O1", "group": "OH", "length_ang": 1.733, "bond_order": 0.61, "charge": -0.81, "hydrogen_bonds_accepted": 1, "angle_from_the_leaving_atom": 105}, {"atoms": "Si2–O4", "group": "OH(O)", "length_ang": 2.614, "bond_order": 0.11, "charge": -0.41, "hydrogen_bonds_accepted": 0, "angle_from_the_leaving_atom": 82}, {"atoms": "Si2–H11", "group": "H", "length_ang": 1.48, "bond_order": 0.93, "charge": -0.15, "angle_from_the_leaving_atom": 114}, {"atoms": "Si2–H12", "group": "H", "length_ang": 1.473, "bond_order": 0.94, "charge": -0.14, "angle_from_the_leaving_atom": 119}], "other_changing_bonds": [{"atoms": "O1–H23", "length_ang": 1.249, "bond_order": 0.38}, {"atoms": "O9–H23", "length_ang": 1.173, "bond_order": 0.45}]}, {"point": "intermediate 1", "what": "an adduct", "molecules": "Si₂H₉O₃⁺ + Cl⁻ + 3 H₂O", "free_energy_at_25_C_kJ_per_mol": {"ωB97M-V": 35.3, "PBE0-D3(BJ)": 40.5, "r²SCAN-D4": 40.0, "LC-ωPBE-D3(BJ)": 35.0, "CCSD(T)": 40.4, "ωB97M-V in C-PCM": 27.1}, "energy_without_thermal_terms_by_ωB97M-V_kJ_per_mol": -13.3, "centre": "Si2", "centre's_charge": 0.79, "centre's_neighbours": [{"atoms": "Si2–Si3", "group": "SiH₃, which leaves", "length_ang": 2.353, "bond_order": 0.98, "charge": 0.35}, {"atoms": "Si2–O1", "group": "OH₂", "length_ang": 1.845, "bond_order": 0.47, "charge": -0.72, "hydrogen_bonds_accepted": 0, "angle_from_the_leaving_atom": 98}, {"atoms": "Si2–O4", "group": "OH(O)", "length_ang": 2.134, "bond_order": 0.27, "charge": -0.38, "hydrogen_bonds_accepted": 0, "angle_from_the_leaving_atom": 90}, {"atoms": "Si2–H11", "group": "H", "length_ang": 1.475, "bond_order": 0.93, "charge": -0.14, "angle_from_the_leaving_atom": 117}, {"atoms": "Si2–H12", "group": "H", "length_ang": 1.473, "bond_order": 0.92, "charge": -0.15, "angle_from_the_leaving_atom": 123}]}, {"point": "saddle 2", "what": "Between the two ends of its descents, H18 moves from O5 to O7.", "unstable_mode_per_cm": "416i", "that_mode_mostly_changes": ["O5–H18", "O7–H18"], "free_energy_at_25_C_kJ_per_mol": {"ωB97M-V": 37.4, "PBE0-D3(BJ)": 39.2, "r²SCAN-D4": 35.4, "LC-ωPBE-D3(BJ)": 34.7, "CCSD(T)": 44.1, "ωB97M-V in C-PCM": 31.3}, "energy_without_thermal_terms_by_ωB97M-V_kJ_per_mol": -4.5, "note": "By ωB97M-V, with the thermal terms, it lies under a neighbouring minimum, and so is no barrier from that side.", "centre": "Si2", "centre's_charge": 0.8, "centre's_neighbours": [{"atoms": "Si2–Si3", "group": "SiH₃, which leaves", "length_ang": 2.359, "bond_order": 0.97, "charge": 0.33}, {"atoms": "Si2–O1", "group": "OH₂", "length_ang": 1.945, "bond_order": 0.39, "charge": -0.72, "hydrogen_bonds_accepted": 0, "angle_from_the_leaving_atom": 94}, {"atoms": "Si2–O5", "group": "O(O)", "length_ang": 1.913, "bond_order": 0.41, "charge": -0.45, "hydrogen_bonds_accepted": 1, "angle_from_the_leaving_atom": 94}, {"atoms": "Si2–H11", "group": "H", "length_ang": 1.478, "bond_order": 0.9, "charge": -0.16, "angle_from_the_leaving_atom": 124}, {"atoms": "Si2–H12", "group": "H", "length_ang": 1.477, "bond_order": 0.92, "charge": -0.15, "angle_from_the_leaving_atom": 117}], "other_changing_bonds": [{"atoms": "O5–H18", "length_ang": 1.249, "bond_order": 0.38}, {"atoms": "O7–H18", "length_ang": 1.171, "bond_order": 0.46}]}, {"point": "intermediate 2", "what": "an adduct", "molecules": "Si₂H₈O₃ + Cl⁻ + H₃O⁺ + 2 H₂O", "free_energy_at_25_C_kJ_per_mol": {"ωB97M-V": 41.5, "PBE0-D3(BJ)": 42.7, "r²SCAN-D4": 40.2, "LC-ωPBE-D3(BJ)": 42.5, "CCSD(T)": 47.6, "ωB97M-V in C-PCM": 40.5}, "energy_without_thermal_terms_by_ωB97M-V_kJ_per_mol": -8.3, "centre": "Si2", "centre's_charge": 0.81, "centre's_neighbours": [{"atoms": "Si2–Si3", "group": "SiH₃, which leaves", "length_ang": 2.349, "bond_order": 0.97, "charge": 0.36}, {"atoms": "Si2–O1", "group": "OH₂", "length_ang": 2.334, "bond_order": 0.19, "charge": -0.74, "hydrogen_bonds_accepted": 0, "angle_from_the_leaving_atom": 83}, {"atoms": "Si2–O5", "group": "O(O)", "length_ang": 1.76, "bond_order": 0.57, "charge": -0.53, "hydrogen_bonds_accepted": 1, "angle_from_the_leaving_atom": 95}, {"atoms": "Si2–H11", "group": "H", "length_ang": 1.476, "bond_order": 0.92, "charge": -0.17, "angle_from_the_leaving_atom": 120}, {"atoms": "Si2–H12", "group": "H", "length_ang": 1.478, "bond_order": 0.93, "charge": -0.15, "angle_from_the_leaving_atom": 118}]}, {"point": "saddle 3", "what": "Between the two ends of its descents, Si2–O4 forms, Si3–O5 forms, Si2–Si3 breaks, O4–O5 breaks and H18 moves from O7 to O4.", "unstable_mode_per_cm": "564i", "that_mode_mostly_changes": ["O4–O5", "O4–H18", "O7–H18", "Si3–O5"], "free_energy_at_25_C_kJ_per_mol": {"ωB97M-V": 93.2, "PBE0-D3(BJ)": 81.9, "r²SCAN-D4": 49.8, "LC-ωPBE-D3(BJ)": 112.5, "CCSD(T)": 89.7, "ωB97M-V in C-PCM": 91.2}, "energy_without_thermal_terms_by_ωB97M-V_kJ_per_mol": 48.0, "centre": "Si2", "centre's_charge": 0.95, "centre's_neighbours": [{"atoms": "Si2–Si3", "group": "SiH₃(O), which leaves", "length_ang": 2.46, "bond_order": 0.7, "charge": 0.4}, {"atoms": "Si2–O1", "group": "OH₂", "length_ang": 1.908, "bond_order": 0.4, "charge": -0.71, "hydrogen_bonds_accepted": 0, "angle_from_the_leaving_atom": 93}, {"atoms": "Si2–O4", "group": "OH(O)", "length_ang": 2.885, "bond_order": 0.07, "charge": -0.51, "hydrogen_bonds_accepted": 1, "angle_from_the_leaving_atom": 98}, {"atoms": "Si2–O5", "group": "O(O)(Si)", "length_ang": 1.729, "bond_order": 0.62, "charge": -0.58, "hydrogen_bonds_accepted": 0, "angle_from_the_leaving_atom": 67}, {"atoms": "Si2–H11", "group": "H", "length_ang": 1.481, "bond_order": 0.9, "charge": -0.18, "angle_from_the_leaving_atom": 116}, {"atoms": "Si2–H12", "group": "H", "length_ang": 1.478, "bond_order": 0.9, "charge": -0.18, "angle_from_the_leaving_atom": 129}], "other_changing_bonds": [{"atoms": "Si3–O5", "length_ang": 2.394, "bond_order": 0.21}, {"atoms": "O4–O5", "length_ang": 1.672, "bond_order": 0.71}, {"atoms": "O4–H18", "length_ang": 1.359, "bond_order": 0.29}, {"atoms": "O7–H18", "length_ang": 1.098, "bond_order": 0.54}], "other_imaginary_modes_counted_as_real_per_cm": ["64i"]}, {"point": "the products' complex", "molecules": "Si₂H₆O₂ + H₃O⁺ + Cl⁻ + 3 H₂O", "free_energy_at_25_C_kJ_per_mol": {"ωB97M-V": -531.0, "PBE0-D3(BJ)": -511.1, "r²SCAN-D4": -523.5, "LC-ωPBE-D3(BJ)": -521.4, "CCSD(T)": -539.6, "ωB97M-V in C-PCM": -535.0}, "energy_without_thermal_terms_by_ωB97M-V_kJ_per_mol": -585.7, "centre": "Si2", "centre's_charge": 1.39, "centre's_neighbours": [{"atoms": "Si2–Si3", "group": "SiH₃(O), which leaves", "length_ang": 3.189, "bond_order": 0, "charge": 1.04}, {"atoms": "Si2–O1", "group": "OH", "length_ang": 1.654, "bond_order": 0.74, "charge": -0.88, "hydrogen_bonds_accepted": 1}, {"atoms": "Si2–O4", "group": "O(Si)", "length_ang": 1.632, "bond_order": 0.73, "charge": -1.02, "hydrogen_bonds_accepted": 0}, {"atoms": "Si2–H11", "group": "H", "length_ang": 1.474, "bond_order": 0.89, "charge": -0.19}, {"atoms": "Si2–H12", "group": "H", "length_ang": 1.479, "bond_order": 0.88, "charge": -0.2}], "imaginary_modes_counted_as_real_per_cm": ["36i"]}], "barrier": {"at_25_C_kJ_per_mol": {"ωB97M-V": 93.2, "PBE0-D3(BJ)": 81.9, "r²SCAN-D4": 49.8, "LC-ωPBE-D3(BJ)": 112.5, "CCSD(T)": 89.7, "ωB97M-V in C-PCM": 91.2}, "range_over_the_methods_kJ_per_mol": 62.7, "that_range_as_percent_of_ωB97M-V's_barrier": 67, "by_ωB97M-V_it_runs": "from the separate reactants to saddle 3", "its_parts_by_ωB97M-V_kJ_per_mol": {"energy_in_a_vacuum": 59.6, "the_continuum": -11.6, "zero_point_energy": -2.9, "thermal_enthalpy": 1.6, "minus_T_times_entropy": 46.5}, "the_same_rise_by_the_structures'_B3LYP-D4_kJ_per_mol": 81.8}, "rates": [{"celsius": 25, "barrier_by_ωB97M-V_kJ_per_mol": 93.2, "log10_of_the_rate_per_second_with_1_mol_per_L_of_etchant_with_its_parts_together": {"ωB97M-V": -3.5, "PBE0-D3(BJ)": -1.6, "r²SCAN-D4": 4.1, "LC-ωPBE-D3(BJ)": -6.9, "CCSD(T)": -2.9, "ωB97M-V in C-PCM": -3.2}}, {"celsius": 80, "barrier_by_ωB97M-V_kJ_per_mol": 102.4, "log10_of_the_rate_per_second_with_1_mol_per_L_of_etchant_with_its_parts_together": {"ωB97M-V": -2.3, "PBE0-D3(BJ)": -0.6, "r²SCAN-D4": 4.1, "LC-ωPBE-D3(BJ)": -5.1, "CCSD(T)": -1.8, "ωB97M-V in C-PCM": -2.0}}], "net_reaction": {"about": "That bond's reaction with the neutral reagent, between separate molecules in the continuum with no explicit water, each at 1 mol/L but for water, which is pure. The path's own products may differ from these, as by taking up water. Against eight measured equilibria, ωB97M-V's net reactions are 28 kJ/mol (109%) too favourable for the four in which HF replaces a borate's OH, and 6 (47%) off on average for the rest.", "smiles": "OO + O[SiH2][SiH3] >> O + O[SiH2]O[SiH3]", "free_energy_at_25_C_kJ_per_mol": {"ωB97M-V": -537.0, "PBE0-D3(BJ)": -510.4, "r²SCAN-D4": -525.4, "LC-ωPBE-D3(BJ)": -524.8, "CCSD(T)": -546.7, "ωB97M-V in C-PCM": -539.2}, "energy_without_thermal_terms_by_ωB97M-V_kJ_per_mol": -553.7}, "other_saddles_or_held_points": {"about": "These are the structures' own B3LYP-D4 energies, with no thermal terms, above the reactants' complex. None is on the paths above.", "list": [{"between": ["the reactants' complex", "an adduct"], "is_a_saddle": true, "energy_kJ_per_mol": 73.1, "changing_bonds_ang": ["Si–O 2.06", "O–H 1.34", "O–H 1.11"]}, {"between": ["the products' complex", "an adduct"], "is_a_saddle": true, "energy_kJ_per_mol": 84.4, "changing_bonds_ang": ["Si–Si 2.43", "Si–O 1.80", "Si–O 2.61", "O–O 1.65", "O–H 1.46", "O–H 1.05"]}, {"between": ["the reactants' complex", "the products' complex"], "is_a_saddle": true, "energy_kJ_per_mol": 96.8, "changing_bonds_ang": ["Si–Si 2.44", "Si–O 2.11", "Si–O 2.65", "O–O 1.65", "O–H 1.05", "O–H 1.06", "O–H 1.51", "O–H 1.44"]}]}, "starts_in_the_search": 8295, "series": ["Si–SiH₃, with H or OH on the centre, in which what changes is the number of OH groups on the centre", "MH₂(OH)–M′H₃, in which what changes is the elements M and M′", "SiH₂(OH) bound to a larger piece of Si or SiGe, in which what changes is the group that leaves", "SiH₂(OH) bound to a substituted Si, in which what changes is the group that leaves", "SiH₂(OH) bound to a dopant, in which what changes is the group that leaves", "SiH₂(OH)–SiH₃ with each etchant"], "structures_ang": {"the separate cluster": ["O 1.200 1.192 0.939", "Si -0.329 0.684 0.506", "Si -0.036 -1.177 -0.893", "H 1.281 1.957 1.530", "H -1.120 0.325 1.715", "H -1.060 1.772 -0.199", "H 0.677 -2.265 -0.173", "H -1.366 -1.682 -1.326", "H 0.752 -0.807 -2.098"], "the reactants' complex": ["O 0.764 0.742 -1.556", "Si 1.774 -0.519 -1.998", "Si 1.399 -2.406 -0.645", "O -1.616 -0.799 1.405", "O -2.658 0.009 1.985", "Cl -2.080 2.872 0.777", "O -1.818 0.322 -1.074", "O 0.810 2.067 0.673", "O 0.726 0.210 2.364", "H -0.214 0.550 -1.503", "H 3.152 0.004 -1.839", "H 1.551 -0.857 -3.429", "H 1.840 -2.149 0.751", "H 2.155 -3.573 -1.175", "H -0.050 -2.742 -0.630", "H -0.098 -0.247 2.053", "H -2.414 0.936 1.727", "H -1.699 -0.613 0.432", "H -2.479 0.114 -1.754", "H -2.077 1.193 -0.693", "H 0.885 1.592 -0.224", "H -0.137 2.423 0.710", "H 0.844 1.305 1.397", "H 1.442 -0.435 2.248"], "saddle 1": ["O -0.507 -1.295 1.477", "Si 0.716 -0.479 0.560", "Si -0.126 -0.389 -1.635", "O 2.532 1.109 -0.446", "O 3.022 0.890 -1.781", "Cl -1.950 2.384 0.249", "O 0.969 3.247 -0.609", "O -1.272 -3.644 0.576", "O -2.418 0.070 2.056", "H -0.796 -2.205 1.153", "H 1.912 -1.337 0.706", "H 0.808 0.772 1.332", "H -1.558 -0.786 -1.617", "H 0.003 0.941 -2.272", "H 0.602 -1.380 -2.476", "H 1.992 1.954 -0.531", "H 3.942 1.204 -1.720", "H -2.331 0.888 1.458", "H 1.234 3.956 -0.002", "H 0.065 2.981 -0.311", "H -0.558 -4.302 0.597", "H -1.519 -3.577 -0.361", "H -1.516 -0.631 1.792", "H -3.247 -0.374 1.802"], "intermediate 1": ["O -0.406 -1.335 1.438", "Si 0.795 -0.299 0.495", "Si -0.336 -0.296 -1.569", "O 2.249 1.050 -0.293", "O 2.763 0.663 -1.577", "Cl -1.817 2.640 0.241", "O 1.079 3.290 -0.644", "O -0.934 -3.705 0.520", "O -2.493 0.102 1.890", "H -0.619 -2.264 1.089", "H 1.919 -1.243 0.636", "H 0.696 0.808 1.462", "H -1.785 -0.530 -1.349", "H -0.141 0.951 -2.345", "H 0.176 -1.433 -2.384", "H 1.834 1.985 -0.451", "H 3.723 0.645 -1.410", "H -2.338 0.929 1.361", "H 1.422 3.991 -0.066", "H 0.144 3.134 -0.343", "H -0.154 -4.283 0.548", "H -1.186 -3.672 -0.417", "H -1.283 -0.844 1.644", "H -3.305 -0.283 1.526"], "saddle 2": ["O 0.021 1.671 1.438", "Si 0.183 -0.237 1.096", "Si 1.276 0.059 -0.973", "O 1.244 -2.762 0.472", "O 0.011 -2.128 0.870", "Cl -2.248 2.392 -0.393", "O -1.645 -2.646 -0.817", "O -2.352 -0.382 -1.869", "O 2.246 3.051 1.135", "H 0.841 2.245 1.331", "H -1.285 -0.296 1.248", "H 1.047 -0.388 2.285", "H 2.751 -0.005 -0.784", "H 0.964 1.387 -1.561", "H 0.896 -0.988 -1.957", "H 1.466 -3.285 1.263", "H -2.295 0.465 -1.360", "H -0.841 -2.434 0.008", "H -0.706 2.053 0.857", "H -1.941 -1.754 -1.218", "H -1.855 -0.219 -2.686", "H 2.349 3.784 1.764", "H -2.427 -3.050 -0.406", "H 2.300 3.466 0.259"], "intermediate 2": ["O 1.086 2.372 1.389", "Si 1.324 0.102 0.903", "Si -0.737 -0.073 2.016", "O 2.696 -1.864 -0.197", "O 1.455 -1.612 0.524", "Cl -1.045 3.728 -0.357", "O -0.459 -2.635 -1.090", "O -0.871 1.299 -2.211", "O -2.064 -0.733 -1.378", "H 0.379 2.842 0.869", "H 1.392 0.701 -0.444", "H 2.534 0.310 1.725", "H -1.750 0.815 1.398", "H -0.544 0.348 3.430", "H -1.257 -1.466 2.014", "H 3.198 -2.390 0.453", "H -0.930 2.078 -1.590", "H 0.274 -2.311 -0.504", "H 0.966 2.651 2.311", "H -0.038 -2.883 -1.928", "H 0.078 1.104 -2.283", "H -1.555 0.130 -1.722", "H -1.388 -1.539 -1.290", "H -2.741 -0.971 -2.035"], "saddle 3": ["O 0.288 2.141 0.217", "Si 0.957 0.355 0.203", "Si -0.832 -0.457 1.683", "O 2.042 -2.199 -0.586", "O 0.943 -1.367 0.359", "Cl -2.167 1.746 -1.421", "O 0.619 -2.275 -2.587", "O 0.000 3.401 2.491", "O -1.672 -1.268 -2.102", "H -0.576 2.182 -0.302", "H 2.211 0.772 0.872", "H 0.986 0.448 -1.271", "H -1.867 -1.246 0.970", "H -1.500 0.762 2.228", "H -0.352 -1.235 2.854", "H 2.019 -3.058 -0.127", "H -0.325 2.802 3.182", "H 1.269 -2.268 -1.702", "H 0.165 2.623 1.098", "H 1.049 -1.752 -3.286", "H 0.846 3.738 2.829", "H -1.762 -0.302 -1.898", "H -0.289 -1.824 -2.374", "H -2.052 -1.718 -1.331"], "the products' complex": ["O -1.426 1.194 0.242", "Si -0.452 2.502 -0.032", "Si 2.581 1.690 -0.589", "O 1.124 2.085 0.063", "O -1.053 -0.798 1.911", "Cl -2.046 -0.724 -2.024", "O 1.247 -1.610 1.259", "O -2.534 -2.412 0.576", "O 0.895 -1.689 -1.409", "H -1.184 0.048 1.377", "H -0.735 3.461 1.051", "H -0.743 3.043 -1.378", "H 3.207 0.655 0.266", "H 3.443 2.895 -0.627", "H 2.401 1.163 -1.963", "H -1.654 0.606 -0.534", "H 1.959 -0.995 1.496", "H -1.680 -1.479 1.460", "H 1.200 -1.604 0.264", "H -0.082 -1.116 1.695", "H -2.487 -1.962 -0.303", "H -3.473 -2.403 0.820", "H -0.006 -1.360 -1.639", "H 1.498 -1.191 -1.981"]}, "run_times": ["search by a learned potential (OrbMol-v2) plus a model of solvation (24 atoms): 684 s on 32 vCPUs (Intel Xeon).", "convergence of saddles, with the descents to their ends, by B3LYP-D4 in C-PCM water, in PySCF, 7 runs (24 atoms): 320 to 969 s each on 8 vCPUs (AMD EPYC).", "relaxation of the lowest candidates by B3LYP-D4 in C-PCM water, in PySCF, 4 runs (24 atoms): 312 to 736 s each on 8 vCPUs (AMD EPYC).", "vibrations by B3LYP-D4 in C-PCM water, in PySCF, 7 runs (24 atoms): 481 to 1,051 s each on 16 vCPUs (AMD EPYC, Intel Xeon).", "def2-TZVPD single points in PySCF, in four functionals in SMD water, and in ωB97M-V also in C-PCM and a vacuum, 16 runs (3 to 24 atoms): 18 to 931 s each on 4 vCPUs (AMD EPYC, Intel Xeon).", "search by a learned potential (OrbMol-v2) plus a model of solvation, 4 runs (3 to 10 atoms): 10 to 256 s each on 4 vCPUs (AMD EPYC).", "relaxation of the lowest candidates by B3LYP-D4 in C-PCM water, in PySCF, 5 runs (3 to 15 atoms): 17 to 348 s each on 4 vCPUs (AMD EPYC).", "vibrations by B3LYP-D4 in C-PCM water, in PySCF, 5 runs (3 to 15 atoms): 7 to 344 s each on 4 vCPUs (AMD EPYC, Intel Xeon).", "search by a learned potential (OrbMol-v2) plus a model of solvation (15 atoms): 351 s on 16 vCPUs (AMD EPYC)."]}